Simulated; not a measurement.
{"formula": "Ti4NbC4", "space_group": "I4/m", "property": "electron–phonon coupling and superconductivity", "method": {"name": "Harmonic phonons and their coupling to the electrons by linear response in r²SCAN, without spin–orbit coupling, and then the isotropic Eliashberg equations, with an assumed μ* of 0.13, the conventional value (arXiv:cond-mat/9604124), which we take at the phonons' root mean square energy", "program": "dft", "known_error": "In our tests on 39 superconductors it gave 0.3 to 5.5 times the measured transition temperature, and typically 1.3 times, on 20 its λ was typically 1.5 times the value inferred from experiment, and a few metals that hardly superconduct, or don't, got transitions of up to 12 K."}, "notes": ["The mesh of phonons stands for a supercell 13 Å wide. The electrons' smearing of 0.4 eV, with which the phonons were calculated, can hide a weak charge-density wave. For the sums over the Fermi surface, the phonons and their coupling were interpolated onto a much denser mesh.", "Our own script gets the gap at 0 K, which is Δ and not 2Δ, from the isotropic transition by Mitrović's fit, the coherence length from that gap, and the penetration depth from λ and the plasma energy, as means over directions for a crystal without defects."], "caution": "Some of these results are doubtful; see the notes after them.", "values": {"electron_phonon_coupling_lambda": 0.47, "lambda_by_the_element_that_moves": {"Ti": 0.18, "Nb": 0.14, "C": 0.16}, "three_lowest_branches_share_of_lambda_percent": 31, "most_strongly_coupled_share_of_the_zone_that_gives_half_of_lambda_percent": 41, "superconducting_temperature_K": 1.7, "superconducting_temperature_at_other_mu_star_K": {"0.10": 3.2, "0.16": 0.8}, "superconducting_temperature_anisotropic_K": 2.1, "superconducting_temperature_by_mcmillans_formula_K": 2.2, "superconducting_temperature_by_allen_and_dynes_formula_K": 2.2, "superconducting_gap_meV": 0.26, "gap_spread_percent": 62, "london_penetration_depth_nm": 65, "coherence_length_nm": 200, "sommerfeld_coefficient_with_phonon_enhancement_mJ_per_K2_per_mol_of_formula_units": 13, "states_of_both_spins_at_fermi_level_per_eV_per_atom": 0.43, "plasma_energy_eV": 3.7, "root_mean_square_fermi_speed_1e6_m_per_s": 0.37, "coupling_weighted_logarithmic_mean_phonon_energy_meV": 34, "coupling_weighted_root_mean_square_phonon_energy_meV": 48, "lambda_times_mean_square_phonon_energy_meV2": 1100, "phonon_energy_below_which_half_of_lambda_lies_meV": 36, "highest_phonon_energy_meV": 87}, "structure": {"cell": {"a": 6.932, "c": 4.303}, "sites": [["Ti", "8h", 0.1848, 0.3889, 0], ["Nb", "2a", 0, 0, 0], ["C", "8h", 0.099, 0.7005, 0]], "relaxed_in": "r²SCAN", "starting_structure": "a calculated one from the Alexandria database"}, "ground_state": {"method": "r²SCAN", "program": "dft", "energy_above_hull_meV_per_atom": 41, "magnetic_order": "none"}, "notes_on_the_results": {"notes": ["The anisotropic transition temperature is from equations that let the gap vary over the Fermi surface, and follow the density of states away from the Fermi level. At a quarter of that temperature, the middle 90% of the states at the Fermi level have gaps of 0.25 to 0.44 meV, a spread of 62% of their mean.", "With an eighth of the points on the mesh for the Fermi surface, λ comes out 2% lower, and the transition 0.2 K lower. The full mesh's density of states is within 3% of the converged one. The phonons' own mesh wasn't refined. The phonons were calculated directly at none of the wavevectors that would double the primitive cell, so an instability there could be missed."]}, "run_times": {"this_property": ["r²SCAN single point, 2 runs (9 atoms): 7 s (96 k-points) and 15 s (864 k-points) on 4 vCPUs.", "r²SCAN relaxation (9 atoms, 360 k-points, 2 steps): 9 s on 4 vCPUs (Intel Xeon 6975P-C).", "r²SCAN DFPT electron–phonon coupling with its ground state, Boltzmann resistivity and Eliashberg equations (9 atoms, 9×9×9 k-mesh, 3×3×3 q-mesh, 20×20×20 fine k- and q-mesh): 60 min on 60 vCPUs (AMD EPYC).", "Together these used 60 vCPU-hours."]}}